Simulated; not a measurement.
{"material": "amorphous SiO₂/largely crystalline HfO₂ with an oxide layer of 50% Ba and 50% W", "family": "dipole layers between amorphous silica and largely crystalline hafnia", "design": {"dopant": "Ba", "codopant": "W", "share": 50}, "added_cations_1e14_per_cm2": {"Ba": 3.63, "W": 3.63}, "method": "Learned potentials made this structure. NEP89 quenched the two films, and PET-MAD relaxed them, and then, with every mass set to 25 u, melted the middle of the stack at 5000 K, held it at 3200 K for 4.5 ps, cooled it to 1400 K in 9 ps and then to 100 K, and relaxed it. r²SCAN at 500 eV (PAW, Γ point, dipole correction) then relaxed it for up to 12 steps, towards 0.12 eV/Å. Atoms tagged 0 stayed where the potentials put them, and those tagged 2 moved as one body. The undoped stacks' and crystalline oxides' values were calculated beforehand in the DFT code, with the same PAW files. A threshold shift is the vacuum step of a blank, which is the same stack with a layer of HfO₂, less this stack's.", "check_against_measurements": "This method missed its check: for six elements, differences between mean shifts were 0.32 V off, where 0.25 was allowed and predicting no change gives 0.44. That supports a large change's direction, and not its size. The other quantities are unchecked. No measured shift was compared for Ba. No measured shift was compared for W.", "limits": "There is no silicon channel, gate metal or fixed charge, and the layer was put at the interface by hand. The potentials have no explicit long-range electrostatics. PET-MAD's energies favour large dipoles more than r²SCAN's do, so it probably exaggerates differences between layers. The slab's free faces can set its gap. The melt's height is fixed by an assumed volume for each oxide, which the added thickness mostly repeats.", "note": "This is one small glass. Its step scatters from glass to glass by 0.6 to 1.2 V, depending on the layer, so only the mean of many is a prediction. A state's shares are as the DFT code divides it among the atoms, and another division would give other shares.", "zero_of_the_shifts": "The blank only adds HfO₂ to HfO₂, which should shift nothing, yet its vacuum step lies 0.26 ± 0.05 V from that of the stack with no layer, for an unknown cause. So the zero of these shifts is unsure by about that much, and those from the blank were mostly more negative than the measured ones.", "threshold_shift_of_all_cells_V": {"mean": -0.804, "standard_error": 0.086, "cells": 128, "mean_from_the_stack_with_no_layer": -0.54}, "r2SCAN": {"vacuum_step_hafnia_less_silica_eV": -1.116, "slab_gap_eV": 3.537, "highest_filled_state_shares": {"O": 0.95, "Si": 0.0, "Hf": 0.05, "Ba": 0.0, "W": 0.0}, "lowest_empty_state_shares": {"O": 0.42, "Si": 0.0, "Hf": 0.02, "Ba": 0.02, "W": 0.53}, "threshold_shift_V": 0.348, "largest_force_left_eV_per_angstrom": 0.271, "dopants": {"Ba": {"effective_coordination_number": 6.35, "oxygen_bond_angstrom": 2.801, "share_of_its_oxygens_on_Si": 0.13, "share_of_its_oxygens_on_Hf": 0.52}, "W": {"effective_coordination_number": 3.91, "oxygen_bond_angstrom": 1.784, "share_of_its_oxygens_on_Si": 0.06, "share_of_its_oxygens_on_Hf": 0.38}}, "Si_O_Si_bridges": 48, "oxygens_on_one_Si": 1, "O_O_bonds": 0}, "structure_from_the_learned_potentials": {"cell_angstrom": [10.5, 10.5, 30.0], "elements": "O Si Si O O Si Si O O Si O O O O O O Si Si O O O O O Si O O O O O Si O O Si Si Si O O O O O Si O Si O O Si O Si O O O O O O Si Si Si O Si O Si O O O O O Si Si Si O O O O O Hf O O O O O Hf O Hf O Hf O O O O Hf O O O O O Hf O Hf Hf O Hf O O Hf Hf O O O O Hf O O Hf O O Hf Hf O Hf Hf O Hf Hf O O O Hf O O O O Hf O Hf O O Hf Hf O O O O O O O O O Ba O O O Ba O W O Ba W O O O O O O W Ba O O W", "tags": "100010010110110111110011000011111010011100101100100110011100101100100111222212212121221211222221122221211212112212211212111111212112211222111111111111111111111111111111", "positions_angstrom": [[1.132, 3.859, 10.509], [0.858, 0.258, 6.431], [0.683, 7.931, 6.083], [0.767, 7.976, 7.713], [7.303, 3.02, 12.693], [5.648, 7.048, 6.338], [1.409, 3.101, 6.496], [4.2, 6.736, 12.13], [6.904, 7.275, 5.286], [3.061, 1.714, 11.824], [0.141, 9.701, 11.895], [8.52, 2.298, 7.959], [4.56, 2.274, 12.158], [6.383, 0.515, 12.385], [2.857, 6.079, 7.803], [2.679, 0.154, 12.151], [2.562, 6.597, 11.972], [6.024, 2.003, 12.818], [9.303, 7.49, 11.128], [1.927, 9.104, 10.064], [10.346, 3.455, 6.238], [1.143, 9.414, 5.549], [2.055, 2.685, 12.672], [9.465, 9.105, 10.93], [4.306, 6.373, 5.682], [8.108, 4.556, 6.737], [7.948, 8.412, 7.37], [8.141, 2.042, 5.485], [8.06, 9.728, 11.337], [7.628, 2.518, 9.325], [8.372, 5.157, 11.655], [2.264, 6.422, 10.381], [5.208, 7.495, 11.043], [8.178, 8.204, 5.749], [6.568, 10.266, 10.823], [1.36, 10.481, 7.954], [1.685, 6.778, 5.555], [2.824, 1.904, 10.228], [6.47, 9.421, 9.362], [2.026, 8.042, 12.483], [8.206, 0.493, 6.039], [6.148, 6.028, 7.486], [8.629, 3.596, 11.888], [6.993, 0.261, 7.134], [1.803, 5.315, 12.668], [1.733, 9.415, 11.661], [1.627, 2.932, 8.083], [8.802, 3.104, 6.562], [9.912, 9.409, 9.416], [5.395, 8.51, 7.067], [6.852, 3.969, 8.988], [8.74, 2.814, 10.49], [4.671, 6.891, 9.617], [9.749, 0.4, 6.553], [2.838, 5.842, 6.209], [2.282, 3.258, 9.517], [8.158, 6.417, 10.698], [6.728, 6.958, 11.256], [6.639, 9.308, 7.802], [1.596, 1.596, 5.863], [1.112, 3.906, 12.135], [2.412, 4.269, 5.923], [5.348, 9.08, 11.402], [6.728, 1.311, 9.971], [9.667, 7.594, 5.56], [8.064, 9.692, 5.044], [3.382, 5.94, 9.304], [0.899, 9.18, 8.804], [7.376, 5.182, 8.054], [8.242, 6.093, 9.112], [10.088, 3.602, 12.624], [3.526, 4.321, 9.485], [4.641, 6.545, 23.144], [4.311, 8.294, 24.955], [3.162, 10.045, 24.529], [7.12, 4.795, 24.909], [6.045, 6.557, 19.339], [9.564, 8.298, 24.952], [7.162, 10.048, 22.95], [0.775, 4.755, 21.268], [0.499, 1.295, 23.423], [8.561, 4.789, 21.033], [5.755, 4.794, 23.431], [8.805, 6.52, 19.187], [3.165, 3.044, 24.527], [1.868, 4.8, 24.905], [3.316, 8.295, 20.984], [7.168, 6.539, 22.948], [3.578, 3.042, 19.205], [10.009, 1.254, 19.565], [4.638, 3.045, 23.136], [4.637, 10.047, 23.145], [9.89, 6.548, 23.14], [1.866, 1.295, 24.895], [9.563, 4.8, 24.956], [2.188, 6.526, 20.813], [0.866, 3.094, 19.219], [8.418, 6.545, 24.532], [5.753, 1.297, 23.434], [9.561, 1.291, 24.951], [8.417, 3.046, 24.538], [8.535, 8.259, 21.077], [1.913, 3.049, 22.943], [2.184, 3.033, 20.789], [4.796, 1.294, 19.578], [7.169, 3.045, 22.951], [6.033, 10.026, 19.364], [9.889, 3.049, 23.147], [0.769, 1.306, 21.211], [2.207, 10.042, 20.818], [9.883, 10.045, 23.134], [7.122, 8.294, 24.901], [7.41, 6.54, 20.809], [1.913, 10.042, 22.942], [1.917, 6.544, 22.943], [7.458, 3.038, 20.836], [4.792, 8.303, 19.569], [4.308, 1.299, 24.955], [4.757, 4.784, 19.646], [3.165, 6.544, 24.53], [3.298, 4.768, 21.081], [7.425, 10.034, 20.818], [10.034, 4.806, 19.614], [5.545, 9.83, 15.433], [8.839, 3.028, 19.183], [5.203, 1.489, 17.41], [0.504, 4.799, 23.428], [10.18, 8.172, 17.5], [1.87, 8.297, 24.9], [9.415, 9.886, 15.068], [0.786, 8.287, 21.292], [8.416, 10.044, 24.531], [7.119, 1.299, 24.91], [9.996, 8.281, 19.656], [3.554, 6.468, 19.215], [4.31, 4.791, 24.95], [0.503, 8.298, 23.424], [5.751, 8.296, 23.431], [2.672, 6.125, 16.28], [8.556, 1.305, 21.042], [6.023, 8.286, 21.278], [10.036, 4.924, 17.354], [10.42, 1.001, 17.417], [6.02, 1.318, 21.25], [4.959, 4.883, 17.442], [10.224, 2.229, 15.015], [3.54, 10.092, 19.153], [1.671, 3.415, 16.671], [5.662, 2.114, 14.454], [8.008, 6.61, 16.113], [3.226, 0.933, 15.614], [7.202, 8.345, 14.046], [0.805, 6.525, 19.376], [4.346, 6.448, 16.7], [7.72, 1.438, 16.179], [1.992, 9.327, 17.024], [9.405, 0.95, 15.895], [4.457, 8.125, 17.425], [6.028, 4.799, 21.289], [3.318, 1.291, 21.032], [8.855, 10.033, 19.313], [0.103, 6.696, 15.214], [6.125, 3.105, 19.325], [4.99, 0.951, 15.739], [7.324, 3.853, 17.042], [5.239, 6.607, 15.209], [0.866, 9.956, 19.33], [9.692, 6.62, 16.666]]}, "structure_after_r2SCAN": {"cell_angstrom": [10.5, 10.5, 30.0], "elements": "O Si Si O O Si Si O O Si O O O O O O Si Si O O O O O Si O O O O O Si O O Si Si Si O O O O O Si O Si O O Si O Si O O O O O O Si Si Si O Si O Si O O O O O Si Si Si O O O O O Hf O O O O O Hf O Hf O Hf O O O O Hf O O O O O Hf O Hf Hf O Hf O O Hf Hf O O O O Hf O O Hf O O Hf Hf O Hf Hf O Hf Hf O O O Hf O O O O Hf O Hf O O Hf Hf O O O O O O O O O Ba O O O Ba O W O Ba W O O O O O O W Ba O O W", "tags": "100010010110110111110011000011111010011100101100100110011100101100100111222212212121221211222221122221211212112212211212111111212112211222111111111111111111111111111111", "positions_angstrom": [[1.045, 3.842, 10.517], [0.858, 0.258, 6.431], [0.683, 7.931, 6.083], [0.767, 7.976, 7.713], [7.213, 3.053, 12.735], [5.648, 7.048, 6.338], [1.409, 3.101, 6.496], [4.139, 6.768, 12.103], [6.904, 7.275, 5.286], [2.989, 1.752, 11.892], [0.101, 9.72, 11.883], [8.52, 2.298, 7.959], [4.444, 2.36, 12.342], [6.248, 0.577, 12.224], [2.857, 6.079, 7.803], [2.622, 0.187, 12.192], [2.502, 6.627, 11.94], [5.954, 1.992, 12.844], [9.211, 7.52, 11.162], [1.919, 9.136, 10.078], [10.346, 3.455, 6.238], [1.143, 9.414, 5.549], [1.942, 2.704, 12.72], [9.413, 9.139, 10.929], [4.306, 6.373, 5.682], [8.108, 4.556, 6.737], [7.948, 8.412, 7.37], [8.141, 2.042, 5.485], [8.035, 9.828, 11.28], [7.596, 2.508, 9.306], [8.279, 5.185, 11.678], [2.191, 6.477, 10.35], [5.139, 7.539, 11.013], [8.178, 8.204, 5.749], [6.519, 10.278, 10.77], [1.36, 10.481, 7.954], [1.685, 6.778, 5.555], [2.801, 1.945, 10.291], [6.497, 9.383, 9.351], [1.978, 8.067, 12.5], [8.206, 0.493, 6.039], [6.148, 6.028, 7.486], [8.541, 3.605, 11.902], [6.993, 0.261, 7.134], [1.753, 5.337, 12.608], [1.69, 9.448, 11.67], [1.627, 2.932, 8.083], [8.802, 3.104, 6.562], [9.908, 9.377, 9.414], [5.395, 8.51, 7.067], [6.852, 3.969, 8.988], [8.662, 2.815, 10.518], [4.619, 6.897, 9.6], [9.749, 0.4, 6.553], [2.838, 5.842, 6.209], [2.229, 3.268, 9.544], [8.097, 6.444, 10.68], [6.652, 6.96, 11.221], [6.639, 9.308, 7.802], [1.596, 1.596, 5.863], [1.026, 3.931, 12.145], [2.412, 4.269, 5.923], [5.247, 9.122, 11.292], [6.667, 1.305, 9.861], [9.667, 7.594, 5.56], [8.064, 9.692, 5.044], [3.328, 5.956, 9.314], [0.899, 9.18, 8.804], [7.376, 5.182, 8.054], [8.242, 6.091, 9.112], [9.996, 3.627, 12.651], [3.459, 4.345, 9.54], [4.946, 5.432, 22.702], [4.616, 7.181, 24.512], [3.468, 8.932, 24.086], [7.425, 3.682, 24.466], [6.322, 5.42, 18.861], [9.869, 7.185, 24.51], [7.468, 8.935, 22.507], [1.065, 3.637, 20.826], [0.804, 0.182, 22.98], [8.848, 3.697, 20.594], [6.061, 3.681, 22.988], [9.106, 5.42, 18.722], [3.471, 1.931, 24.084], [2.173, 3.687, 24.462], [3.609, 7.189, 20.531], [7.474, 5.426, 22.505], [3.844, 1.902, 18.792], [10.279, 0.163, 19.122], [4.944, 1.932, 22.693], [4.942, 8.934, 22.702], [10.195, 5.435, 22.697], [2.171, 0.182, 24.452], [9.868, 3.687, 24.513], [2.473, 5.433, 20.366], [1.138, 1.977, 18.788], [8.724, 5.432, 24.09], [6.059, 0.184, 22.991], [9.866, 0.178, 24.508], [8.722, 1.933, 24.095], [8.831, 7.143, 20.63], [2.218, 1.936, 22.5], [2.462, 1.915, 20.36], [5.079, 0.184, 19.18], [7.474, 1.932, 22.508], [6.327, 8.915, 18.952], [10.194, 1.936, 22.704], [1.064, 0.195, 20.762], [2.492, 8.948, 20.376], [10.188, 8.932, 22.692], [7.427, 7.182, 24.458], [7.687, 5.433, 20.354], [2.218, 8.929, 22.499], [2.223, 5.431, 22.5], [7.741, 1.938, 20.399], [5.084, 7.225, 19.134], [4.613, 0.186, 24.512], [5.018, 3.662, 19.217], [3.47, 5.431, 24.088], [3.575, 3.676, 20.63], [7.73, 8.927, 20.387], [10.318, 3.679, 19.19], [5.868, 9.073, 14.753], [9.102, 1.934, 18.757], [5.585, 0.306, 17.052], [0.809, 3.686, 22.985], [10.486, 7.096, 17.093], [2.175, 7.184, 24.457], [9.559, 8.819, 14.691], [1.09, 7.193, 20.839], [8.722, 8.931, 24.088], [7.424, 0.186, 24.467], [10.296, 7.199, 19.224], [3.829, 5.385, 18.722], [4.615, 3.678, 24.507], [0.808, 7.186, 22.982], [6.056, 7.183, 22.988], [2.8, 5.249, 15.936], [8.853, 0.206, 20.604], [6.322, 7.152, 20.826], [10.312, 3.803, 16.942], [10.584, 0.0, 16.95], [6.329, 0.217, 20.817], [5.005, 3.716, 17.037], [10.566, 1.055, 14.442], [3.827, 9.005, 18.73], [1.956, 2.322, 16.244], [5.76, 1.753, 14.481], [8.122, 5.522, 16.046], [3.54, 0.062, 15.295], [7.444, 7.109, 14.023], [1.09, 5.408, 18.938], [4.484, 5.374, 16.407], [7.946, 0.539, 15.576], [2.282, 8.316, 16.539], [9.617, -0.065, 15.393], [4.763, 7.092, 17.003], [6.318, 3.702, 20.844], [3.614, 0.18, 20.635], [9.145, 8.931, 18.88], [-0.003, 5.625, 14.803], [6.382, 2.016, 18.901], [5.31, 0.12, 15.326], [7.483, 2.859, 16.643], [5.413, 5.435, 14.923], [1.159, 8.88, 18.863], [9.865, 5.523, 16.394]]}, "run_times": ["melt and quench of 2 cells with the learned potential PET-MAD, 64 runs (168 atoms): 2,217 to 6,016 s each on 4 vCPUs (AMD EPYC, Intel Xeon).", "r²SCAN relaxation, 128 runs (168 atoms): 144 to 1,282 s each on 16 vCPUs (AMD EPYC, Intel Xeon).", "HSE06 single point, 4 runs (168 atoms): 447 to 1,241 s each on 16 vCPUs (AMD EPYC, Intel Xeon)."]}